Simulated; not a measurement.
{"material": "amorphous Hf₇₆Al₁₆Ti₈ oxide", "nominal_atomic_percent": {"Al": 5.48, "Hf": 26.03, "O": 65.75, "Ti": 2.74}, "how_its_cells_were_made": "The learned potential PET-MAD-S 1.6 cooled 6 melts of about 101 atoms (starting temperature 3900 to 4500 K) at 87 to 99 K/ps, with its pressure corrected to DFT's, to 45% of their starting temperature, and then to 300 K in a few ps. VASP, in r²SCAN+rVV10 without spin, then relaxed each glass's atoms and volume at 0 K. Springs kept the hot anions from pairing. So fast a quench leaves more disorder than a real glass has, and the composition may really crystallise or unmix.", "cell": "Number 1 of 6. One cell's values scatter about the glass's.", "atoms_in_the_cell": {"Al": 6, "Hf": 26, "O": 67, "Ti": 3}, "structure": {"method": "A learned potential's quench, last relaxed in r²SCAN+rVV10 by our DFT code.", "cubic_cell_side_angstrom": 10.813, "positions_angstrom": {"Al": [[4.28, 6.01, 4.06], [1.05, 0.92, 9.22], [3.72, 6.56, 10.04], [4.5, 4.91, 1.59], [2.89, 8.13, 2.54], [1.58, 2.05, 0.9]], "Hf": [[8.68, 8.21, 3.77], [0.09, 3.08, 3.23], [1.6, 2.01, 5.98], [4.88, 7.25, 6.81], [7.26, 9.71, 6.96], [0.29, 5.88, 5.4], [6.4, 7.62, 1.58], [1.33, 5.74, 1.65], [10.27, 3.69, 7.7], [2.04, 9.29, 5.64], [10.05, 10.64, 2.0], [8.35, 4.79, 2.13], [5.01, 9.69, 3.76], [8.02, 5.94, 6.69], [3.87, 2.26, 3.3], [8.69, 9.05, 10.64], [1.05, 8.41, 10.34], [6.08, 10.47, 9.79], [4.3, 4.3, 7.46], [4.71, 0.98, 6.33], [7.39, 2.23, 7.55], [9.65, 6.04, 10.17], [7.21, 1.42, 1.93], [9.68, 0.23, 5.11], [6.5, 5.03, 9.71], [4.26, 2.31, 10.29]], "O": [[4.05, 5.53, 5.79], [6.15, 1.38, 0.07], [10.49, 4.15, 9.66], [5.77, 10.13, 5.65], [3.16, 8.4, 7.04], [4.16, 0.2, 9.57], [6.13, 0.66, 7.85], [9.32, 2.83, 1.66], [5.36, 6.13, 2.5], [8.48, 0.33, 0.75], [5.29, 3.93, 0.38], [3.86, 0.65, 4.57], [0.62, 1.94, 7.83], [2.77, 6.49, 3.16], [3.07, 0.09, 7.06], [8.64, 0.79, 3.37], [2.3, 1.62, 10.19], [6.99, 7.68, 6.74], [5.6, 0.71, 2.81], [6.04, 5.53, 7.6], [6.9, 3.27, 2.88], [3.56, 2.68, 6.37], [9.0, 8.77, 1.84], [8.23, 5.52, 8.71], [8.8, 2.44, 8.91], [6.24, 2.43, 5.75], [5.27, 9.01, 8.3], [7.88, 9.86, 8.93], [5.45, 6.55, 10.55], [6.81, 8.86, 3.28], [8.01, 4.34, 0.13], [1.18, 3.68, 1.45], [10.52, 2.11, 5.0], [5.92, 3.26, 8.64], [0.96, 4.01, 6.32], [10.0, 7.94, 9.49], [4.78, 7.68, 4.8], [1.06, 7.63, 5.53], [3.39, 2.1, 1.43], [7.99, 7.08, 0.1], [3.07, 8.22, 9.9], [0.78, 0.02, 5.84], [0.89, 6.37, 10.44], [3.76, 6.1, 8.35], [6.6, 9.25, 0.38], [3.42, 3.57, 9.04], [9.1, 4.05, 3.9], [0.71, 1.21, 2.23], [3.16, 5.61, 0.65], [8.47, 3.69, 6.54], [10.66, 9.84, 0.25], [4.16, 4.2, 3.23], [1.49, 10.02, 8.98], [10.36, 9.62, 3.75], [8.57, 9.32, 5.5], [9.25, 6.66, 5.05], [1.51, 8.01, 1.49], [2.03, 2.56, 4.03], [10.12, 5.67, 7.2], [10.79, 1.57, 10.54], [7.85, 6.58, 2.73], [0.63, 5.05, 3.59], [4.51, 8.62, 2.03], [10.04, 5.62, 1.37], [2.84, 9.31, 3.84], [8.43, 0.71, 6.65], [6.86, 5.17, 5.07]], "Ti": [[3.4, 9.6, 8.55], [7.42, 3.58, 4.71], [9.53, 2.84, 10.58]]}}, "density": {"method": "The volume that VASP's r²SCAN+rVV10 gave after the learned potential's quench.", "known_error": "It was 4% from the measured density (root mean square) in 45 oxide glasses and dense films.", "g_per_cm3": 7.9}, "thermal_conductivity": {"method": "Calculated by the harmonic theory of Allen and Feldman, in r²SCAN+rVV10 without spin, by our plane-wave PAW DFT code. That relaxed the cell's atoms again at its volume, to 0.003 eV/Å, and found its force constants by perturbation theory, at 500 eV and Γ. They were interpolated to 4×4×4 wavevectors, with the long-ranged forces of the Born charges. A mode's diffusivity sums its couplings to the others by the heat flux, and we gave that sum's delta function a Gaussian's standard deviation of 1.2 meV, which is four spacings of the lower half of the modes. The modes have Bose–Einstein statistics, and the structure is frozen at every temperature. Anharmonicity, the long free paths of sound waves, any electrons' heat and a film's interfaces are left out.", "known_error": "It usually reads low, and it failed its check on films. For about 55 bulk oxide glasses at room temperature, it gave a median 0.8 of the measured value, and 0.65 to 1.1 for eight in ten. About a quarter of those were measured as diffusivities, which we multiplied by our own heat capacities. For 19 oxide and nitride films the median was 0.8 too, but that range was 0.5 to 1.6, and it predicted the changes between one laboratory's films no better than assuming none. In–Zn and In–Ga–Zn oxides read 0.45 to 0.75, and no oxide of Hf or Zr could be checked. Other temperatures are nearly unchecked, and the cold values can be much lower still, as Si₃N₄'s was at 100 K.", "cautions": ["Some of these results are doubtful; see the notes after them."], "at_300_k_w_per_m_k": 0.822, "along_x_y_and_z_at_300_k_w_per_m_k": [0.758, 0.852, 0.858], "by_temperature_w_per_m_k": {"100 K": 0.385, "150 K": 0.542, "200 K": 0.664, "250 K": 0.756, "300 K": 0.822, "400 K": 0.908, "500 K": 0.956, "600 K": 0.985}, "notes_on_the_results": {"cautions": ["In this cell, some interpolated modes away from Γ are imaginary, and are left out."]}}, "dielectric_response": {"method": "Perturbation theory in r²SCAN+rVV10 by our DFT code, on a shifted 2×2×2 mesh, with the ions' part from the harmonic modes at Γ. One soft mode can dominate that part in a cell.", "known_error": "These weren't themselves checked against measurements. In 356 oxide cells both constants were a median 2% above those of a method in VASP, whose static constant erred by about 25% against measured oxides. That one was 1.6 to 1.8 times too high for five of nine films with much La or Zr, and only 0.4 to 0.6 of the four highest measured constants, those of Nb₂O₅, SrTa₂O₆, LaLuO₃ and a bismuth borate.", "electronic_dielectric_constant": 4.11, "static_dielectric_constant": 17.1, "mean_born_charges_e": {"Al": 3.06, "Hf": 4.88, "O": -2.38, "Ti": 4.72}}, "run_times": ["r²SCAN+rVV10 relaxation, perturbation theory with a field and Allen–Feldman sums in our DFT code (102 atoms): 776 s on 16 vCPUs (AMD EPYC)."]}